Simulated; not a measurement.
{"formula": "La4FeRu3As4O4", "space_group": "P-4m2", "property": "magnetic ground state among collinear orders", "method": {"name": "r²SCAN", "program": "dft", "known_error": "On metals of V to Ni other than oxides and halides in our tests, it told rightly whether a magnet has a net moment or is an antiferromagnet in 82 of 96, made strong magnets' net moments 14% too large on average, and gave moments to 13 of 22 that have no magnetic order. Its competing phases and elements may have used any of our builds. Put on one zero, their energies agreed within 0.13 meV per atom in nine of ten, but about one magnetic run in fifty ended in another state."}, "notes": ["The moments are spins alone, and a site's is that within a sphere whose radius is about 0.4 of its atom's shortest bond.", "Plain r²SCAN's moments in the antiferromagnetic metals that we tested were about right where the measured ones are large, but 1 to 2 μB too high where those are about 2 μB or less. Plain r²SCAN also gives moments, small or large, to many metals that have no magnetic order."], "caution": "Some of these results are doubtful; see the notes after them.", "values": {"magnetic_order": "antiferromagnetic", "kind_of_order_is_decided_in_this_method": true, "net_moment_μB_per_formula_unit": 0.0, "site_moments_μB": {"Fe": [2.7, -2.7]}, "list_of_orders": [{"order": "spins opposed in all of the Fe–Fe pairs at 4.10 Å and all at 17.28 Å", "energy_meV_per_magnetic_atom": -328}, {"order": "the ground state's order (spins opposed in all of the Fe–Fe pairs at 4.10 Å and none at 17.28 Å)", "energy_meV_per_magnetic_atom": -328}, {"order": "spins opposed in half of the Fe–Fe pairs at 4.10 Å and all at 17.28 Å", "energy_meV_per_magnetic_atom": -183}, {"order": "spins opposed in half of the Fe–Fe pairs at 4.10 Å and none at 17.28 Å", "energy_meV_per_magnetic_atom": -183}, {"order": "parallel spins on Fe with Ru1 opposed (2.0 μB on Fe)", "energy_meV_per_magnetic_atom": 0}]}, "structure": {"cell": {"a": 4.103, "c": 17.284}, "sites": [["La", "2g", 0, 0.5, 0.182], ["La", "2g", 0, 0.5, 0.6782], ["Fe", "1a", 0, 0, 0], ["Ru", "1b", 0.5, 0.5, 0], ["Ru", "1c", 0.5, 0.5, 0.5], ["Ru", "1d", 0, 0, 0.5], ["As", "2g", 0, 0.5, 0.4258], ["As", "2g", 0, 0.5, 0.9247], ["O", "2e", 0, 0, 0.2514], ["O", "2f", 0.5, 0.5, 0.2506]], "relaxed_in": "r²SCAN", "starting_structure": "a calculated one from the Alexandria database"}, "ground_state": {"method": "r²SCAN", "program": "dft", "energy_above_hull_meV_per_atom": 20}, "notes_on_the_results": {"notes": ["By their coarse meshes of k-points, the list's energies can be several meV off.", "Spins are opposed in all of the Fe–Fe pairs at 4.10 Å and in none at 5.80 Å. The spins form alternating (110) layers, 2.9 Å apart.", "This is the lowest state found from 13 collinear starts. The list's distances and energies, per Fe, are from rougher runs with fewer k-points, on the structure relaxed from parallel spins. With the two compared states relaxed and with the full k-points, this state lies 325 meV per Fe below parallel spins. The list leaves out further states, from −24 up."]}}